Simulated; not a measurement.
{"formula": "CsGaH3", "space_group": "P-1", "property": "refractive index and optical absorption", "method": {"name": "r²SCAN by independent particles, moved to HSE06's gap, without excitons, local fields, phonons or spin–orbit coupling", "program": "dft", "known_error": "In our tests on 54 crystals with direct gaps over 1.2 eV, it missed the refractive index measured below the gap by 3% on average, while Abbe numbers were about a quarter too high, and absorption near the edge was often only half the measured."}, "notes": ["Coordinates of k are in the reciprocal axes of the conventional cell.", "The remaining notes are on the crystal's structure and ground state.", "The gap in r²SCAN is typically 20 to 30% too narrow, by our tests."], "structure": {"cell": {"a": 5.191, "b": 6.033, "c": 7.005, "alpha": 113.98, "beta": 82.21, "gamma": 90.59}, "sites": [["Cs", "2i", 0.2124, 0.1557, 0.298], ["Ga", "2i", 0.4106, 0.407, 0.8343], ["H", "2i", 0.2343, 0.5856, 0.7814], ["H", "2i", 0.2482, 0.1703, 0.8071], ["H", "2i", 0.3649, 0.6942, 0.3705]], "relaxed_in": "r²SCAN", "starting_structure": "a calculated one from the Alexandria database"}, "values": {"refractive_index_at_long_wavelengths": 1.81, "electronic_permittivity": 3.27, "refractive_index_at_589_nm": 1.86, "refractive_index_at_589_nm_by_polarisation": {"at 27° from a": 1.81, "at 6° from b": 1.85, "at 33° from c": 1.93}, "birefringence_at_long_wavelengths": 0.096, "birefringence_at_589_nm": 0.118, "abbe_number": 20, "onset_of_direct_absorption_at_1_per_μm_eV": 4.23, "onset_above_band_gap_eV": 0.11, "onset_of_direct_absorption_at_10_per_μm_eV": 4.67, "direct_absorption_at_589_nm_per_μm": 0, "efficiency_of_an_ideal_solar_cell_0.5_μm_thick_by_direct_absorption_percent": 0.0}, "ground_state": {"method": "r²SCAN", "program": "dft", "energy_above_hull_meV_per_atom": 3, "magnetic_order": "none"}, "notes_on_the_results": {"notes": ["Every transition is moved up by 0.42 eV, which makes the least direct gap 4.22 eV, as in HSE06. The band gap in HSE06 is 4.12 eV, and without phonons nothing is absorbed between the two.", "The transition across r²SCAN's least direct gap, at a point near k = (0.15, 0.02, 0.35), is allowed: its Kane energy 2|p|²/m is 1.42 eV, as a mean over polarisations.", "Some polarisation reaches 1 per μm at 4.22 eV, and at 4.58 eV all of them do, a spread of 0.37 eV. The first polarisation lies at 37° from c and the last at 40° from a, 86° apart.", "Up to 11 eV, the mean ε₂, smoothed by 0.1 eV, has a peak of 5.4 at 6.8 eV.", "The onsets share the error of HSE06's gap. In our tests on crystals other than halides to which it gave 4 to 6 eV, HSE06 missed 14 measured band gaps by 0.4 eV on average, nearly always too narrow, and 28 edges of absorption by as much, either way."]}, "run_times": {"this_property": ["HSE06 single point with band energies (10 atoms, 30 k-points, bands at 8 k-points): 8 s on 16 vCPUs (AMD EPYC).", "r²SCAN single point with independent-particle optics (10 atoms, 96 k-points, 48-point k-mesh for the optics, 64 bands, k·p interpolation between the k-points): 28 s on 4 vCPUs (AMD EPYC).", "r²SCAN single point with independent-particle optics (10 atoms, 96 k-points, 1 k-point for the optics, 21 empty bands): 11 s on 4 vCPUs (AMD EPYC).", "Together these used 4.7 vCPU-minutes."]}}